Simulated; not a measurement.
{"formula": "IrTe2", "space_group": "Pa-3", "property": "electric field gradients and quadrupole couplings", "method": {"name": "r²SCAN", "program": "dft", "known_error": "These runs use's own PAW data, which differ from the ground state's."}, "notes": ["The gradients are for atoms at rest. Vzz is the tensor's principal value of largest size. A coupling is the size of eQVzz/h, for the isotope's tabulated quadrupole moment Q (Stone, IAEA, INDC(NDS)-0833, 2021).", "Spin–orbit coupling is left out, which can move the gradients at and beside Ir and Te. In our tests it moved some heavy elements' by next to nothing, and Bi's in Bi₂Se₃ by over half."], "caution": "Some of these results are doubtful; see the notes after them.", "structure": {"cell": {"a": 6.502}, "sites": [["Ir", "4a", 0, 0, 0], ["Te", "8c", 0.3663, 0.3663, 0.3663]], "relaxed_in": "r²SCAN", "starting_structure": "a calculated one from the Materials Project"}, "values": {"sites": {"Ir": {"Vzz_1e21_V_per_m2": -3.45, "asymmetry": 0.0, "Vzz_axis": "along ⟨111⟩", "isotope": "191Ir", "quadrupole_coupling_size_MHz": 68.2, "highest_NQR_line_MHz": 34.1}, "Te": {"Vzz_1e21_V_per_m2": 4.75, "asymmetry": 0.0}}}, "ground_state": {"method": "r²SCAN", "program": "dft", "energy_above_hull_meV_per_atom": 98, "magnetic_order": "none"}, "notes_on_the_results": {"notes": ["At Ir, a coarser mesh of k-points changes the gradient by 6%.", "Among the atoms of Ir, Vzz lies along 4 different directions.", "By Löwdin's projections in the DFT code, Ir's d orbitals hold 8.19 electrons, and dxy + dx²−y² − (dxz + dyz)/2 − dz² is −0.11, with z along the axis of Vzz. These counts move charge from anions to cations, so they compare only between sites with like neighbours, and to about 0.03 electron. A positive imbalance makes Vzz more positive, but uneven p orbitals, which aren't counted, often outweigh it.", "The gradient at Ir is less sure than the known error says.", "At Te, a coarser mesh of k-points may change the gradient by up to a quarter, or by 0.04 × 10²¹ V/m² where it is small.", "The remaining notes are on the crystal's structure and ground state.", "The crystal lies 98 meV per atom above another structure of this formula, one from the Materials Project in space group Pnma.", "Another structure of this formula, a measured one (COD 9009106) in space group P-3m1, lies 61 meV per atom below the crystal."]}, "run_times": {"this_property": ["r²SCAN single point with electric field gradients (12 atoms, 686 k-points): 33 s on 4 vCPUs (Intel Xeon).", "r²SCAN single point with electric field gradients on a coarser k-mesh as a check (12 atoms, 432 k-points): 47 s on 4 vCPUs (Intel Xeon).", "r²SCAN single point (12 atoms, 432 k-points): 21 s on 4 vCPUs (AMD EPYC).", "Together these used 6.7 vCPU-minutes."]}}